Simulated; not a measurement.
{"formula": "CsIrNbO6", "space_group": "Imma", "property": "refractive index and optical absorption", "method": {"name": "r²SCAN by independent particles, moved to HSE06's gap, without excitons, local fields, phonons or spin–orbit coupling", "program": "dft", "known_error": "We have no test on magnets, and in our tests on 54 other crystals with direct gaps over 1.2 eV, it missed the refractive index measured below the gap by 3% on average."}, "notes": ["Spin–orbit coupling, which is left out, may change the gap and this spectrum.", "The onsets share the error of HSE06's gap. In our one test on a magnet of a 4d or 5d metal HSE06's gap was about 2 eV wider than the measured one, and in 44 magnetic insulators of 3d metals it missed by 0.7 eV on average.", "The remaining notes are on the crystal's structure and ground state.", "The magnetic orders were compared without spin–orbit coupling, which is strong on Ir, and can change which is lowest.", "r²SCAN can choose the wrong magnetic order, or give one to a crystal that really has none."], "caution": "Some of these results are doubtful; see the notes after them.", "structure": {"cell": {"a": 7.216, "b": 7.386, "c": 10.43}, "sites": [["Cs", "4e", 0, 0.25, 0.6264], ["Ir", "4c", 0.25, 0.25, 0.25], ["Nb", "4a", 0, 0, 0], ["O", "4e", 0, 0.25, 0.3125], ["O", "4e", 0, 0.25, 0.9379], ["O", "16j", 0.1923, 0.067, 0.1272]], "relaxed_in": "r²SCAN", "starting_structure": "a calculated one from the Alexandria database"}, "values": {"refractive_index_at_long_wavelengths": 2.67, "electronic_permittivity": 7.1, "refractive_index_at_589_nm": 2.59, "refractive_index_at_589_nm_by_polarisation": {"along a": 2.71, "along b": 2.68, "along c": 2.68}, "birefringence_at_long_wavelengths": 0.411, "birefringence_at_589_nm": 0.047, "abbe_number": null, "onset_of_direct_absorption_at_1_per_μm_eV": 1.4, "onset_above_band_gap_eV": 0.03, "onset_of_direct_absorption_at_10_per_μm_eV": 1.92, "direct_absorption_at_589_nm_per_μm": 21, "efficiency_of_an_ideal_solar_cell_0.5_μm_thick_by_direct_absorption_percent": 30.9}, "ground_state": {"method": "r²SCAN", "program": "dft", "energy_above_hull_meV_per_atom": 19, "magnetic_order": "antiferromagnetic"}, "notes_on_the_results": {"notes": ["Every transition is moved up by 1.05 eV, which makes the least direct gap 1.39 eV, as in HSE06. That is also its band gap, to within 0.02 eV.", "The transition across r²SCAN's least direct gap is weak: its Kane energy 2|p|²/m is 0.02 eV, as a mean over polarisations (0.02 along a, 0.00 along b and 0.05 along c). The first transition at that point whose mean Kane energy is 1 eV or more lies 1.65 eV higher.", "Some polarisation reaches 1 per μm at 1.39 eV, and at 1.47 eV all of them do, a spread of 0.08 eV. By axis, it is first reached at 1.40 eV along a, 1.47 eV along b and 1.39 eV along c.", "Up to 8 eV, the mean ε₂, smoothed by 0.1 eV, has peaks of 5.6 at 2.0 eV, 11 at 3.2 eV and 5.4 at 5.9 eV.", "Light of 589 nm lies above the direct gap, so the index there is the real part of a complex one, which we haven't tested and which can change fast with the wavelength. The mean index doesn't rise from 656 nm to 486, where it is 3.49 and 2.54, so it has no Abbe number.", "Sunlight (AM1.5G) offers 34.0 mA/cm² above the band gap of 1.37 eV, of which a film 500 nm thick on a mirror, with no reflection at its front, absorbs 31.3. With only the radiative loss of a perfect absorber with that gap, a film's efficiency would be 30.9%. That is as uncertain as the absorption near the edge.", "The shift exceeds the gap that it corrects, so the strength of the absorption near the edge is uncertain. Where that absorption is strong, the index is uncertain too, even at long wavelengths. In a magnet one shift for all transitions is crude, and those within an ion's own shell, which colour many such crystals, are missing. Its magnetic order, with its orbitals, has less symmetry than the given structure, and so adds to any difference between polarisations. Domains, or warmth, would average that part out. If p, d or f levels of Ir form a band edge, spin–orbit coupling mixes them, which can brighten a weak or forbidden transition, though not one that parity forbids, and can shrink the spread between polarisations.", "The order of its spins splits polarisations that the given structure makes alike, so the spread of the onsets is unsure, and the birefringence may owe something to that order.", "HSE06 can hold up moments and open a false gap in a compound of a 4d or 5d metal that is really a metal, as many ruthenates and molybdates are.", "The remaining notes are on the crystal's structure and ground state.", "In its magnetic order, a distortion shifts atoms by up to 0.09 Å, which is averaged out in the structure that is given.", "The ground state's band edges weren't searched for again with spin–orbit coupling, so its gap with that may be too wide.", "Without a U, the gap in r²SCAN of a compound with moments on an open d shell can be several times too narrow."]}, "run_times": {"this_property": ["HSE06 single point with band energies (36 atoms, 15 k-points, bands at 6 k-points, spin-polarised): 2.0 min on 32 vCPUs (Intel Xeon).", "r²SCAN single point with independent-particle optics (36 atoms, 192 k-points, 305 bands, k·p interpolation between the k-points, spin-polarised): 13 min on 16 vCPUs (Intel Xeon).", "r²SCAN single point with independent-particle optics (36 atoms, 192 k-points, 1 k-point for the optics, 82 empty bands, spin-polarised): 6.0 min on 16 vCPUs (Intel Xeon).", "Together these used 6.1 vCPU-hours."]}}